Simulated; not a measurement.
{"formula": "CdInPS", "space_group": "R3m", "property": "point defect", "of": {"defect": "Sn on In's site"}, "method": {"name": "DD-RSH-CAM supercell at one k-point, with the atoms held where r²SCAN+rVV10 left them after a search in PBEsol, and corrected for its size", "program": "VASP 6.6.1, with our DFT code for the band gap and the permittivities, and pydefect 0.10.1 for the correction", "known_error": "Seventeen donors' levels were 0.19 eV from measured ones on average, but the six deeper than 0.1 eV were 0.4 off and the worst 1.7."}, "notes": ["Charges from +1 to −1 were calculated, in a supercell of 48 atoms whose images lie 11.0 Å apart. There, at one mean-value k-point, away from Γ, VASP relaxed eleven defect structures with PBEsol, and then, with r²SCAN+rVV10, the best at each charge that the defect held. A relaxation stops, often at its first step in the second functional, once it is predicted to gain under 4 meV more in the first or 8 meV in the second, and that gain is counted. One that runs out of steps may have up to 50 meV left. The size correction (after Kumagai and Oba) uses a static permittivity of 10.6 to 10.8 by axis.", "Only the nearest neighbours are listed, so longer bonds may be left out.", "A shallow level's depth isn't the hybrid's own, since the model takes its mass and permittivity from the study in r²SCAN.", "The remaining notes are on the crystal's structure and ground state.", "The gap in r²SCAN+rVV10 is typically 20 to 30% too narrow, by our tests."], "structure": {"cell": {"a": 4.148, "c": 20.371}, "sites": [["Cd", "3a", 0, 0, 0], ["In", "3a", 0, 0, 0.4966], ["P", "3a", 0, 0, 0.1242], ["S", "3a", 0, 0, 0.6208]], "relaxed_in": "r²SCAN+rVV10", "starting_structure": "a calculated one, made by putting other elements into a structure from the Materials Project or the Crystallography Open Database and relaxing it with the learned potential PET-OMat"}, "values": {"host_band_gap_eV": 1.78, "stable_charges": [1, 0], "transition_levels": [{"charges": "+1/0", "above_valence_band_eV": 1.77, "below_conduction_band_eV": 0.01, "kind": "shallow donor"}]}, "ground_state": {"method": "r²SCAN+rVV10", "program": "our DFT code", "energy_above_hull_meV_per_atom": 12, "magnetic_order": "none"}, "notes_on_the_results": {"notes": ["VASP then ran DD-RSH-CAM on three of the defect's structures and on the perfect cell, with the atoms held. Those are the states that were stable in r²SCAN or might become so, and the hybrid hasn't tested any other charge. The valence-band top is the perfect cell's highest level, moved by r²SCAN's step from its k-point to the true top, and the gap of 1.8 eV is DD-RSH-CAM's by our DFT code. DD-RSH-CAM's share of exact exchange falls from 100% at short range to 14% at long range, which is the inverse of the crystal's electronic permittivity, and is half way between at 0.4 Å.", "As the Fermi level rises through the gap, the defect's charge goes from +1 to 0. (+1/0) is shallow: no deeper state of its electron was found, and a hydrogen-like model with a calculated band mass of 0.13 free-electron masses binds it by roughly 0.015 eV. No negative state was found to be stable in the gap.", "Counting from the valence-band top, the study from r²SCAN+rVV10's energies, in HSE06's gap of 1.6 eV, has (+1/0) shallow, about 0.015 eV from the conduction-band bottom by a hydrogen-like model.", "At a charge of +1, it has 1 S at 2.48 Å and 3 P at 2.50 Å, where In had 3 P at 2.52 Å and 1 S at 2.53 Å.", "These further numbers aren't settled. Another state at a charge of 0 isn't counted, since a carrier has a wide orbital, which in so small a cell gains too much by exchange with itself. If it is counted, then by DD-RSH-CAM's own states, at +1 and 0, (+1/0) lies 0.50 eV inside the conduction band. The energy of so spread an electron depends on the cell. At its one k-point, the perfect crystal's lowest empty level lies 1.03 eV above the conduction-band bottom, and the electron gains up to 0.23 eV by exchange with itself."]}, "run_times": {"this_property": ["Our DFT code, r²SCAN DFPT permittivity and Born charges with their ground state (4 atoms, 256 k-points, 864-point k-mesh for the density and further k-points of its own for the field's response): 66 s on 4 vCPUs (AMD EPYC).", "Our DFT code, RPA@r²SCAN dielectric matrix at one q-point with its ground state (4 atoms, 4 k-points, 908 empty bands, 150 eV screening cutoff): 6 s on 16 vCPUs (AMD EPYC).", "Our DFT code, DD-RSH-CAM single point (4 atoms, 196 k-points): 31 s on 16 vCPUs (AMD EPYC).", "Our DFT code, r²SCAN single point, 2 runs (4 atoms): 5 s (108 k-points) and 9 s (392 k-points) on 4 vCPUs (AMD EPYC).", "Our DFT code, r²SCAN single point with band energies, 2 runs (4 atoms, 108 k-points): 5 s (bands at 3 k-points) and 8 s (bands at 68 k-points) on 4 vCPUs (AMD EPYC).", "Our DFT code, HSE06 single point (4 atoms, 196 k-points): 12 s on 16 vCPUs (AMD EPYC).", "Our DFT code, r²SCAN single point with band energies (4 atoms, 196 k-points, bands at 4 k-points): 5 s on 4 vCPUs (AMD EPYC 9R45).", "Our DFT code, r²SCAN DFPT Γ-point phonons, permittivity and Born charges with their ground state (4 atoms, 256 k-points, 864-point k-mesh for the density and further k-points of its own for the field's response): 62 s on 4 vCPUs (Intel Xeon 6975P-C).", "pydefect, finite-size charge corrections, 14 runs: 2 to 3 s each on 4 vCPUs (AMD EPYC), summing to 37 s.", "Its runs, timed or not, include those on the perfect crystal, and the semilocal search for the defect's structures."]}}